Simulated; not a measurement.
{"formula": "Li2RhIn", "space_group": "F-43m", "property": "orbital make-up of the electronic states", "method": {"name": "r²SCAN, with Löwdin's projections of the states", "program": "our DFT code", "known_error": "In our tests on 61 crystals, our DFT code and VASP agreed within 0.05 eV on a centre and 1 point on a share nine times in ten, but another choice of orbitals often changes a share by 10 to 60% of itself, and typically moves a centre by 0.1 eV, or by 0.3 for an early metal's d and 0.7 for a metal's p."}, "notes": ["Our DFT code projects the states on free atoms' orbitals, made orthogonal by Löwdin's method, and our own script averages over energy, so counts and shares are approximate.", "A shell's centre is the mean energy of the middle 80% of its filled states, over all its element's atoms, and its marks are the means around their 10% and 90% points. Its count includes its share of the bonds, so a formally empty shell has one too.", "Energies are from the Fermi level, and states are counted down to −12 eV, or −17 for In 5s and In 5p. A shell may have gaps between its marks, so its centre is a mean and needn't be a level. Weight in a distant band can pull a mark far out, and the centre too.", "Densities of states are of both spins, and are converged to about 5%, except beside narrow peaks and in dips. Those at the Fermi level are averaged over about 0.1 eV, so beside a steep edge they take in its tail.", "The rest of the states lies in shells that aren't named, such as most elements' outer s, or in no orbital, as between the atoms. Most metals' empty p shells aren't projected on, so their neighbours' counts and shares take in part of that weight.", "These states are calculated without spin–orbit coupling, which would split In 5p."], "values": {"filled_shells": {"Rh 4d": {"electrons_per_atom": 8.7, "centre_eV": -1.88, "lower_mark_eV": -3.0, "upper_mark_eV": -1.0}, "In 5s": {"electrons_per_atom": 1.3, "centre_eV": -5.93, "lower_mark_eV": -7.0, "upper_mark_eV": -2.7}, "In 5p": {"electrons_per_atom": 2.4, "centre_eV": -2.43, "lower_mark_eV": -3.7, "upper_mark_eV": -0.5}}, "states_at_the_fermi_level_per_eV_per_atom": 0.33, "mean_states_per_eV_per_atom_in_ranges_from_the_fermi_level": {"−1.5 to 0 eV": 0.65, "−0.3 to 0 eV": 0.35, "0 to 0.3 eV": 0.33, "0 to 1.5 eV": 0.34}, "shares_at_the_fermi_level_percent": {"In 5p": 41, "Rh 4d": 37, "In 5s": 4, "the rest": 17}, "states_at_the_fermi_level_per_eV_per_atom_of_its_element": {"Rh 4d": 0.49, "In 5s": 0.058, "In 5p": 0.55}}, "structure": {"cell": {"a": 6.263}, "sites": [["Li", "4a", 0, 0, 0], ["Li", "4c", 0.25, 0.25, 0.25], ["Rh", "4b", 0.5, 0.5, 0.5], ["In", "4d", 0.75, 0.75, 0.75]], "relaxed_in": "r²SCAN", "starting_structure": "a calculated one from the Materials Project"}, "ground_state": {"method": "r²SCAN", "program": "our DFT code", "energy_above_hull_meV_per_atom": 0, "magnetic_order": "none"}, "notes_on_the_results": {"notes": ["Within 1.5 eV of the Fermi level the density of states, per eV and atom and averaged over about 0.1 eV, is highest (2.41) at −1.45 eV. It stays above half of that from −1.78 to −1.32 eV. Within 1.5 eV of the Fermi level it is lowest (0.30) at the upper end of that range."]}, "run_times": {"this_property": ["Our DFT code, r²SCAN single point with density of states (4 atoms, 10×10×10 k-mesh, 18×18×18 k-mesh for the density of states): 11 s on 4 vCPUs (AMD EPYC)."]}}